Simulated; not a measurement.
{"formula": "RhIr4", "space_group": "R-3m", "property": "Mössbauer parameters", "of": {"nucleus": "193Ir"}, "method": {"name": "r²SCAN", "program": "dft", "known_error": "These runs use's own PAW data, which differ from the ground state's."}, "notes": ["Spin–orbit coupling is left out, which can move the gradients at and beside Ir. In our tests it moved some heavy elements' by next to nothing, and Bi's in Bi₂Se₃ by over half.", "The remaining notes are on the crystal's structure and ground state.", "Another structure of this formula, one from Alexandria in space group I4/m, lies 7 meV per atom below the crystal."], "caution": "Some of these results are doubtful; see the notes after them.", "values": {"sites": {"Ir1": {"isomer_shift_mm_per_s": 0.06, "quadrupole_splitting_mm_per_s": 0.08, "Vzz_1e21_V_per_m2": 0.51, "asymmetry": 0, "Vzz_axis": "along c"}, "Ir2": {"isomer_shift_mm_per_s": 0.22, "quadrupole_splitting_mm_per_s": 0.21, "Vzz_1e21_V_per_m2": 1.37, "asymmetry": 0, "Vzz_axis": "along c"}}, "mean_isomer_shift_mm_per_s": 0.14}, "structure": {"cell": {"a": 2.712, "c": 33.219}, "sites": [["Rh", "3a", 0, 0, 0], ["Ir", "6c", 0, 0, 0.2001], ["Ir", "6c", 0, 0, 0.3999]], "relaxed_in": "r²SCAN", "starting_structure": "a calculated one from the Alexandria database"}, "ground_state": {"method": "r²SCAN", "program": "dft", "energy_above_hull_meV_per_atom": 9, "magnetic_order": "none"}, "notes_on_the_results": {"notes": ["The parameters are for atoms at rest. Velocities are for the γ ray of 73 keV. The splitting has the sign of eQVzz, for the ground level's tabulated quadrupole moment Q of +751 mb (Stone, IAEA, INDC(NDS)-0833, 2021). A site's number counts its element's sites in the structure's order.", "At Ir1, a coarser mesh of k-points changes the quadrupole splitting by 0.02 mm/s.", "At Ir2, a coarser mesh of k-points changes the quadrupole splitting by 0.01 mm/s.", "By Löwdin's projections in the DFT code, Ir1's d orbitals hold 7.85 electrons, and dxy + dx²−y² − (dxz + dyz)/2 − dz² is 0.00, with z along the axis of Vzz; Ir2's d orbitals hold 7.85 electrons, and dxy + dx²−y² − (dxz + dyz)/2 − dz² is −0.03, with z along the axis of Vzz. These counts move charge from anions to cations, so they compare only between sites with like neighbours, and to about 0.03 electron. A positive imbalance makes Vzz more positive, but uneven p orbitals, which aren't counted, often outweigh it.", "The isomer shift is against Ir metal, from the density at the nucleus by a straight line that is fitted to the measured shifts of 7 sites. So few sites make the known error itself unsure, and five of them are complex ions, which we calculated in salts of our own choice."]}, "run_times": {"this_property": ["r²SCAN single point with electric field gradients (5 atoms, 5,400 k-points): 71 s on 4 vCPUs (Intel Xeon).", "r²SCAN single point with electric field gradients on a coarser k-mesh as a check (5 atoms, 2,738 k-points): 76 s on 4 vCPUs (Intel Xeon).", "r²SCAN single point (5 atoms, 1,568 k-points): 17 s on 4 vCPUs (AMD EPYC).", "Together these used 11 vCPU-minutes."]}}